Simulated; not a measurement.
{"formula": "CaLaMg", "space_group": "P4/nmm", "property": "orbital make-up of the electronic states", "method": {"name": "r²SCAN, with Löwdin's projections of the states", "program": "our DFT code", "known_error": "In our tests on 61 crystals, our DFT code and VASP agreed within 0.05 eV on a centre and 1 point on a share nine times in ten, but another choice of orbitals often changes a share by 10 to 60% of itself, and typically moves a centre by 0.1 eV, or by 0.3 for an early metal's d and 0.7 for a metal's p."}, "notes": ["Our DFT code projects the states on free atoms' orbitals, made orthogonal by Löwdin's method, and our own script averages over energy, so counts and shares are approximate.", "A shell's centre is the mean energy of the middle 80% of its filled states, over all its element's atoms, and its marks are the means around their 10% and 90% points. Its count includes its share of the bonds, so a formally empty shell has one too.", "Energies are from the Fermi level, and states are counted down to −12 eV, or −17 for La 5d. A shell may have gaps between its marks, so its centre is a mean and needn't be a level. Weight in a distant band can pull a mark far out, and the centre too.", "Densities of states are of both spins, and are converged to about 5%, except beside narrow peaks and in dips. Those at the Fermi level are averaged over about 0.1 eV, so beside a steep edge they take in its tail.", "The rest of the states lies in shells that aren't named, such as most elements' outer s, or in no orbital, as between the atoms. Most metals' empty p shells aren't projected on, so their neighbours' counts and shares take in part of that weight.", "The empty d shell of Ca is projected on for the shares, and not for the counts.", "The d shells of Ca and La are wide enough to take in part of the neighbours' states, so their weight in the filled states and at the Fermi level can be too high.", "The f shell of La is empty in the free atom, so its count is mixed in from other states, and its weight in the filled states and at the Fermi level depends much on the projection."], "caution": "The crystal's structure or ground state is in some doubt; see the notes after the results.", "values": {"filled_shells": {"La 5d": {"electrons_per_atom": 2.6, "centre_eV": -1.0, "lower_mark_eV": -2.4, "upper_mark_eV": -0.2}, "La 4f": {"electrons_per_atom": 0.1, "centre_eV": -0.62, "lower_mark_eV": -1.6, "upper_mark_eV": -0.1}}, "states_at_the_fermi_level_per_eV_per_atom": 0.82, "mean_states_per_eV_per_atom_in_ranges_from_the_fermi_level": {"−1.5 to 0 eV": 0.89, "−0.3 to 0 eV": 0.86, "0 to 0.3 eV": 0.97, "0 to 1.5 eV": 1.27}, "shares_at_the_fermi_level_percent": {"La 5d": 43, "Ca 3d": 25, "La 4f": 5, "the rest": 28}, "states_at_the_fermi_level_per_eV_per_atom_of_its_element": {"Ca 3d": 0.61, "La 5d": 1.05, "La 4f": 0.12}}, "structure": {"origin_choice": 2, "cell": {"a": 3.976, "c": 13.065}, "sites": [["Ca", "2c", 0.25, 0.25, 0.1052], ["La", "2c", 0.25, 0.25, 0.4074], ["Mg", "2c", 0.25, 0.25, 0.7448]], "relaxed_in": "r²SCAN", "starting_structure": "a calculated one from the Alexandria database"}, "ground_state": {"method": "r²SCAN", "program": "our DFT code", "energy_above_hull_meV_per_atom": 25, "magnetic_order": "ferromagnetic", "kind_of_order_is_decided_in_this_method": false}, "notes_on_the_results": {"notes": ["Within 1.5 eV of the Fermi level the density of states, per eV and atom and averaged over about 0.1 eV, is highest (2.25) at +1.40 eV. Within 1.5 eV of the Fermi level it is lowest (0.64) at −1.20 eV.", "The remaining notes are on the crystal's structure and ground state.", "The magnetic order is undecided, since the lowest states are too close to rank with confidence. DFT often gives a metal weak moments that the real one lacks, so this one's may not be real."]}, "run_times": {"this_property": ["Our DFT code, r²SCAN single point with density of states, 8 runs (6 atoms, 1,445-point k-mesh for the density of states, spin-polarised): from 13 s (243 k-points) to 53 s (784 k-points) on 16 vCPUs (AMD EPYC), summing to 4.5 min.", "Of these, the runs added for the analysis of the shells (methods run: r²SCAN) used 37 vCPU-minutes.", "Of these, the runs added for the analysis of the Fermi level (methods run: r²SCAN) used 36 vCPU-minutes.", "A calculation may also rest on runs that weren't added for it."]}}